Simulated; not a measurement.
{"formula": "Ba3Pt2Ag4", "space_group": "C2/m", "property": "Bader charges", "method": {"name": "r²SCAN, with Bader's analysis of the density", "program": "our DFT code", "known_error": "In our tests on over 100 crystals, our DFT code's and VASP's mean charges of an element differed by 0.01 e in the median, and by about 0.3 e at most, in perchlorates, where our DFT code's match a calculation with all the electrons."}, "notes": ["Sites are numbered by element in the order of the structure's list, and are given only where an element's atoms differ by 0.05 e or more.", "A Bader charge is not an oxidation state: in a salt it's usually smaller, and in an alloy it also counts how the atoms share the space.", "Our own script averages the atoms' charges, and gives any maximum of the density on a bond between two like atoms of a non-metal or metalloid to those atoms.", "Electrons between the atoms, as in an electride, count as an atom's unless the density has a maximum there.", "The values leave out spin–orbit coupling."], "structure": {"cell": {"a": 11.966, "b": 4.724, "c": 9.236, "beta": 106.1}, "sites": [["Ba", "2a", 0, 0, 0], ["Ba", "4i", 0.3254, 0, 0.3469], ["Pt", "4i", 0.3933, 0, 0.7228], ["Ag", "4i", 0.0451, 0, 0.3792], ["Ag", "4i", 0.2769, 0, 0.9384]], "relaxed_in": "r²SCAN", "starting_structure": "a calculated one from the Alexandria database"}, "values": {"mean_charges_e": {"Ba": 1.32, "Pt": -1.14, "Ag": -0.42}, "charges_of_unlike_sites_e": {"Ag1": -0.39, "Ag2": -0.45}, "mean_basin_volumes_Å3": {"Ba": 27.0, "Pt": 31.8, "Ag": 26.5}}, "ground_state": {"method": "r²SCAN", "program": "our DFT code", "energy_above_hull_meV_per_atom": 40, "magnetic_order": "none"}, "run_times": {"this_property": ["Our DFT code, r²SCAN single point with Bader charges (9 atoms, 432 k-points): 19 s on 16 vCPUs (AMD EPYC)."]}}